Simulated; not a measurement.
{"what": "the O 1s, Zn 2p and Hf 4f XPS lines at a defect", "defect": "a vacancy of O", "passivant": "2 H", "place": "0.1 Å into the amorphous HfO₂ from interface 1, amorphous In₃GaZn₂O₈ under amorphous HfO₂", "stack": "amorphous HfO₂ on amorphous In₃GaZn₂O₈", "series": ["XPS lines: 2 H, at the vacancy that O113 leaves in a stack of amorphous HfO₂ on amorphous InGa₃Zn₂O₈, and in stacks made from the same glass, by the channel's share of In among In and Ga"], "model": "The clean cell has 260 atoms and is 11.0 × 11.0 Å in the plane. It repeats 14 Å of amorphous In₃GaZn₂O₈ and 12 Å of amorphous HfO₂, with no vacuum. The periodic stack has 14 Å of amorphous In₃GaZn₂O₈ and 12 Å of amorphous HfO₂, with two abrupt interfaces and no hydrogen. Both glasses were melted and quenched together, with walls to keep their cations from mixing, on the learned potential NEP89, and then annealed on the learned potential PET-MAD, while a restraint kept the layers from polarising along the normal. This one was chosen from 8 that r²SCAN relaxed, by their energies, gaps, built-in fields and odd coordinations. It was quenched as InGaZnO₄, and In then replaced half of the Ga, evenly in depth and on the sites with more neighbours. r²SCAN aged it by keeping whichever of 812 local disturbances lowered it, and relaxed its atoms and its period at a fixed area. The glass rearranged on that replacement, with atoms moving by up to 2.3 Å, so a site may have other neighbours than in the InGaZnO₄ stack. The disorder of so small a cell leaves a built-in field of about 0.4 V/nm in the amorphous In₃GaZn₂O₈, in r²SCAN. It is one model of many possible local structures.", "method": "XPS binding energies by ΔSCF in VASP 6.6.1, with plane waves to 420 eV and PAW potentials, in the screened hybrid HSE06, the meta-GGA r²SCAN and the GGA PBEsol, each self-consistent. A binding energy is the total energy with one core electron taken from one atom, less the ground state's, with the atoms held. The valence electrons relax about the hole. The hole is spherical and has no spin, and the other core electrons are frozen, so there are no multiplets, spin–orbit splittings, satellites or widths. The structures were relaxed beforehand in our DFT code's HSE06. The runs have the one k-point (¼, ¼, ¼). The electron leaves the cell, and the hole's periodic images are removed by this study's own solution of Komsa and Pasquarello's model, with the layers' calculated optical permittivities. That leaves a lone hole at its nearest interface, with the thick layer on each side going on for ever, and with any layer of under 8.5 Å between them as it is. No layer has free carriers. The defect has the lowest form that a search found near its site, from starts that were built by rule or proposed by learned potentials. It's named as it was built, and its bonds show what it became. Only a few of the added and near atoms have a hole. Most near ones were picked for a bond to an added atom or for the largest change of their potential in our DFT code, so they aren't typical. Each charge has the spin that a search for lower electronic states found in our DFT code, and keeps it with the hole. Of the charges that stayed at the defect, those given are up to three that HSE06 has lowest as the Fermi level crosses the upper half of the gap of amorphous In₃GaZn₂O₈, with the one at its top, and the neutral one of a bare O vacancy. None under −4 was tried, and those over +4 only for some impurities and added protons. The defect's own images are removed by that model too, with static permittivities, and its cell is lined up with the clean stack at the far atoms. The PAW files are Ga_d, H, Hf_sv_GW, In_d, O and Zn. VASP's warning from BRMIX comes once, as a charged cell's run starts from neutral atoms' densities, and is harmless there. Where mixing didn't settle, a run went on by direct minimisation, and any error from FEXCP is that first try's.", "known_errors": "Against measurements, this study's HSE06 values (r²SCAN's at metals) were off on average by 0.32 eV (28.4%) in 55 shifts of atoms at interfaces or defects (with the right sign in 50 of the 51 of 0.3 eV or more), 0.33 eV (12.1%) in 16 shifts between layers (with the right sign in 16 of the 16 of 0.3 eV or more) and 0.42 eV (42% of a typical shift of 1 eV) in 38 lines counted from another element's or from a metal's Fermi level. Our marks are 25% with nine right signs in ten for each of the first two groups, and 0.5 eV for the third. By those, the first misses. Without GeO₂'s values, whose miss led us to change Ge's PAW file, the first group was 0.29 eV (26.6%) off, and the first misses. 49 more measured values have no calculated one. A measured peak's assignment to a bonding is itself often inferred, and some were measured on another shell, as Ga's and Ge's 3d. Of the shifts in the first two groups, O's 12 were 0.50 eV (32.1%) off. As a test of the frozen core, HSE06's shifts between gas molecules were set against all-electron ΔSCF in PySCF: O 1s was, on average over 15 shifts, 0.02 eV (1%) off; Zn 2p was, on average over 2 shifts, 0.07 eV (5%) too small; Hf 4f was, on average over 3 shifts, 0.29 eV (21%) too large. In r²SCAN, a cell of twice the area moved six shifts in three clean stacks by up to 0.04 eV (4% of a shift of 1 eV), and a 4 × 4 mesh of k-points by up to 0.01. A shift between two layers includes this model's interface dipole. Its error can only be judged from the band offsets, which have the functional's own error too. Over this study's defects the size checks average 0.02, 0.03 and 0.07 eV at charges 0, ±1 and ±2 (about 9, 3 and 6% of the initial-state changes), though far-reaching forms have none. At ±3 and ±4, where few have one, the correction for the defect's images averages 0.4 eV (25%). No higher charge has one, so those are the least sure. ", "notes": ["With the defect in charge +4, the passivant has left the vacancy's neighbours, and bonds only to O109 and O242; 10 bonds beyond the defect's own atoms have formed or broken, so the changes include a rearrangement of the stack."], "conventions": "A shift is positive where the binding energy is higher, and counts from a layer's mean line in the clean stack: O 1s and Zn 2p from that of the amorphous In₃GaZn₂O₈ and O 1s and Hf 4f from that of the amorphous HfO₂. A mean line is that of the layer's regular inner atoms, with their mean initial state and the mean screening of up to three of them. A shift's initial-state part is that of the core's Kohn–Sham level in the ground state, and its final-state part is the rest, which comes from how the hole is screened. Where both layers have an element, each atom's shift counts from the layer in which it lies. No shift between the two layers is given, since this model's interface dipole is probably far from a real stack's. Each binding energy is calculated as a difference from the same line in a gas, and put on an absolute scale by the measured O 1s at 539.9 eV in H₂O (as given in Huang, J. Chem. Theory Comput., 20, 7990, 2024) and Zn 2p₃/₂ at 1029.1 eV in Zn (as given in J. Chem. Phys., 68, 696, 1978). A shift uses no measured value. The valence edge of amorphous In₃GaZn₂O₈ is its bulk's, at the layer's middle in the clean stack, in each functional's own bands, and a crystal's includes spin–orbit coupling. Its distance from this cell's last filled level is our DFT code's, with r²SCAN's for PBEsol. A measurement from the Fermi level is higher by that level's height over the edge. An IAO charge is an atom's charge in our DFT code's intrinsic atomic orbitals, in HSE06, without the hole. Atoms keep their numbers in the clean stack. A depth counts from the plane that divides two layers, which an interface's own atoms can lie on either side of. Interface 1 is amorphous In₃GaZn₂O₈ under amorphous HfO₂. Interface 2 is amorphous In₃GaZn₂O₈ over amorphous HfO₂. Added atoms follow the last. A change is an atom's binding energy with the defect, less its own in the clean stack. Places in Å count from the defect's centre, with z across the layers. In the model of the images the defect is three Gaussian charges of either sign, at that centre and 4 Å above and below it, which add up to its own and are fitted to the far atoms' levels.", "mean_lines_of_the_clean_stack": [{"line": "Zn 2p", "layer": "amorphous In₃GaZn₂O₈", "inner_atoms": 9, "of_which_a_hole_counts_in_the_mean": 3, "shift_eV": "the zero", "Zn 2p₃/₂ binding energy from the valence edge of amorphous In₃GaZn₂O₈, eV": {"HSE06": 1019.09, "r²SCAN": 1019.82, "PBEsol": 1019.96}, "standard_deviation_of_their_initial_state_shifts_in_PBEsol_eV": 0.28, "slope_of_the_layer's_initial_state_shifts_along_z_in_PBEsol_eV_per_nm": -0.44, "part of the line that is screening by the other layers, in the continuum model, eV": 0.0}, {"line": "O 1s", "layer": "amorphous In₃GaZn₂O₈", "inner_atoms": 45, "of_which_a_hole_counts_in_the_mean": 3, "shift_eV": "the zero", "O 1s binding energy from the valence edge of amorphous In₃GaZn₂O₈, eV": {"HSE06": 527.84, "r²SCAN": 528.68, "PBEsol": 529.04}, "standard_deviation_of_their_initial_state_shifts_in_PBEsol_eV": 0.3, "slope_of_the_layer's_initial_state_shifts_along_z_in_PBEsol_eV_per_nm": -0.44, "part of the line that is screening by the other layers, in the continuum model, eV": 0.0}, {"line": "Hf 4f", "layer": "amorphous HfO₂", "inner_atoms": 20, "of_which_a_hole_counts_in_the_mean": 3, "shift_eV": "the zero", "Hf 4f binding energy on a scale that puts the mean O 1s line of the amorphous HfO₂ at 531 eV, less that of gaseous HfF₄ from the vacuum, eV": {"HSE06": -8.03, "r²SCAN": -7.96, "PBEsol": -8.09}, "standard_deviation_of_their_initial_state_shifts_in_PBEsol_eV": 0.27, "slope_of_the_layer's_initial_state_shifts_along_z_in_PBEsol_eV_per_nm": 0.06, "part of the line that is screening by the other layers, in the continuum model, eV": 0.0}, {"line": "O 1s", "layer": "amorphous HfO₂", "inner_atoms": 43, "of_which_a_hole_counts_in_the_mean": 3, "shift_eV": "the zero", "standard_deviation_of_their_initial_state_shifts_in_PBEsol_eV": 0.28, "slope_of_the_layer's_initial_state_shifts_along_z_in_PBEsol_eV_per_nm": 0.06, "part of the line that is screening by the other layers, in the continuum model, eV": 0.0}], "the_same_atoms_in_the_clean_stack": [{"atom": "O109", "place": "1.1 Å into the amorphous HfO₂ from interface 1", "bonds_angstrom": {"Hf171": 1.973, "Zn60": 1.999, "Hf147": 2.302}, "bond_angles_degrees": [78, 128, 148], "iao_charge": -0.95, "O 1s shift, eV": {"HSE06": -0.57, "r²SCAN": -0.52, "PBEsol": -0.53}, "parts_of_PBEsol's_shift_eV": {"initial_state": -0.36, "final_state": -0.17}}, {"atom": "O242", "place": "1.4 Å into the amorphous HfO₂ from interface 1", "bonds_angstrom": {"Hf178": 2.009, "Hf147": 2.045, "Zn60": 2.069}, "bond_angles_degrees": [83, 125, 146], "iao_charge": -0.89, "O 1s shift, eV": {"HSE06": -0.79, "r²SCAN": -0.74, "PBEsol": -0.72}, "parts_of_PBEsol's_shift_eV": {"initial_state": -0.61, "final_state": -0.11}}, {"atom": "Zn51", "place": "1.4 Å into the amorphous In₃GaZn₂O₈ from interface 1", "bonds_angstrom": {"O257": 1.884, "O113": 1.94, "O114": 1.943, "O95": 2.036}, "iao_charge": 1.53, "Zn 2p shift, eV": {"HSE06": -0.24, "r²SCAN": -0.24, "PBEsol": -0.19}, "parts_of_PBEsol's_shift_eV": {"initial_state": -0.13, "final_state": -0.06}}, {"atom": "Hf144", "place": "0.1 Å into the amorphous HfO₂ from interface 1", "bonds_angstrom": {"O237": 1.996, "O113": 2.029, "O91": 2.116, "O128": 2.122, "O193": 2.146, "O212": 2.235}, "iao_charge": 1.52, "Hf 4f shift, eV": {"HSE06": -0.14, "r²SCAN": -0.15, "PBEsol": -0.17}, "parts_of_PBEsol's_shift_eV": {"initial_state": -0.15, "final_state": -0.02}}], "with_the_defect": [{"charge": "+4", "net_spin_moment_mu_B": 0, "Fermi levels at which our DFT code's HSE06 has it lowest of the charges that stayed at the defect, in eV over the valence edge of amorphous In₃GaZn₂O₈ where that layer comes nearest, in a gap of 2.26 eV": [0.0, 2.26], "place": "0.7 Å into the amorphous HfO₂ from interface 1", "new_bonds_angstrom": {"In5–O218": 2.21, "In34–O119": 2.32, "Zn51–O209": 2.12, "Zn60–O114": 2.04, "Zn60–O213": 2.16, "O109–H261": 0.97, "Hf144–O195": 2.3, "O242–H262": 0.97}, "broken_bonds_angstrom": {"In5–O195": 3.17, "In9–O121": 3.29, "Ga20–O218": 2.61, "In34–O114": 3.7, "Zn60–O109": 2.91, "Hf179–O193": 3.83}, "atoms_with_a_hole": [{"atom": "O109", "which": "bonded to the added H", "place": "1.4 Å into the amorphous HfO₂ from interface 1", "bonds_angstrom": {"H261": 0.974, "Hf171": 2.096, "Hf147": 2.285}, "bond_angles_degrees": [104, 118, 129], "iao_charge": -0.8, "O 1s shift, eV": {"HSE06": 2.03, "r²SCAN": 2.0, "PBEsol": 1.77}, "parts_of_PBEsol's_shift_eV": {"initial_state": 1.09, "final_state": 0.68}, "change_eV": {"HSE06": 2.6, "r²SCAN": 2.52, "PBEsol": 2.3}, "parts_of_PBEsol's_change_eV": {"initial_state": 1.45, "final_state": 0.85}}, {"atom": "O242", "which": "bonded to the added H", "place": "1.0 Å into the amorphous HfO₂ from interface 1", "bonds_angstrom": {"H262": 0.968, "Hf178": 2.159, "Zn60": 2.185, "Hf147": 2.266}, "iao_charge": -0.84, "O 1s shift, eV": {"HSE06": 2.24, "r²SCAN": 2.22, "PBEsol": 1.98}, "parts_of_PBEsol's_shift_eV": {"initial_state": 1.33, "final_state": 0.65}, "change_eV": {"HSE06": 3.03, "r²SCAN": 2.96, "PBEsol": 2.7}, "parts_of_PBEsol's_change_eV": {"initial_state": 1.94, "final_state": 0.76}}, {"atom": "Zn51", "which": "4.0 Å from the defect's centre", "place": "2.1 Å into the amorphous In₃GaZn₂O₈ from interface 1", "bonds_angstrom": {"O257": 1.896, "O114": 1.901, "O95": 2.052, "O209": 2.117}, "iao_charge": 1.52, "Zn 2p shift, eV": {"HSE06": 0.67, "r²SCAN": 0.63, "PBEsol": 0.6}, "parts_of_PBEsol's_shift_eV": {"initial_state": 0.62, "final_state": -0.02}, "change_eV": {"HSE06": 0.91, "r²SCAN": 0.87, "PBEsol": 0.78}, "parts_of_PBEsol's_change_eV": {"initial_state": 0.75, "final_state": 0.03}}, {"atom": "Hf144", "which": "3.4 Å from the defect's centre", "place": "at interface 1", "bonds_angstrom": {"O193": 1.982, "O237": 2.033, "O128": 2.057, "O91": 2.107, "O212": 2.174, "O195": 2.303}, "iao_charge": 1.58, "Hf 4f shift, eV": {"HSE06": 0.6, "r²SCAN": 0.57, "PBEsol": 0.51}, "parts_of_PBEsol's_shift_eV": {"initial_state": 0.5, "final_state": 0.01}, "change_eV": {"HSE06": 0.74, "r²SCAN": 0.72, "PBEsol": 0.67}, "parts_of_PBEsol's_change_eV": {"initial_state": 0.64, "final_state": 0.03}}], "near_atoms_angstrom": {"O242": [0.25, -0.04, 0.28], "H262": [0.08, 0.49, -0.51], "Zn60": [-0.63, -1.55, -1.03], "Hf178": [-0.87, 1.22, 1.62], "Hf147": [2.32, -0.67, -0.39], "O259": [1.09, -1.37, -1.85], "O114": [-1.11, -0.08, -2.37], "O193": [-0.46, 2.66, 0.22], "O91": [2.16, 1.23, -1.08], "H261": [0.65, -2.46, 1.12], "O72": [-1.86, -2.16, 0.28], "O109": [1.51, -2.53, 0.68], "Hf144": [1.23, 3.08, -0.72], "In23": [0.64, 0.42, -3.41], "O255": [-0.42, -2.91, 2.61], "Zn51": [-2.61, 1.0, -2.81], "O212": [0.88, 2.65, -2.83], "O257": [-3.55, 1.6, -1.27], "Zn57": [-1.93, 4.02, 0.36], "Hf171": [2.57, -3.94, 1.81], "O214": [2.4, -2.99, 3.52]}, "PBEsol's initial-state changes of the near atoms' lines, with no hole, eV": {"O242 1s": 1.94, "Zn60 2p": 0.42, "Hf178 4f": 0.6, "Hf147 4f": 0.66, "O259 1s": 0.4, "O114 1s": 0.5, "O193 1s": 0.82, "O91 1s": 0.55, "O72 1s": 0.47, "O109 1s": 1.45, "Hf144 4f": 0.64, "In23 3d": 0.68, "O255 1s": 0.64, "Zn51 2p": 0.75, "O212 1s": 0.6, "O257 1s": 0.72, "Zn57 2p": 0.47, "Hf171 4f": 0.7, "O214 1s": 0.65}}], "agreement_of_the_functionals_on_the_changes": {"margin": 0.1, "all methods": {"on_each_atom's_sign": {"agree": 4, "disagree": 0}, "on_each_pair's_order": {"agree": 6, "disagree": 0}}, "r²SCAN against HSE06": {"on_each_atom's_sign": {"agree": 4, "disagree": 0}, "on_each_pair's_order": {"agree": 6, "disagree": 0}, "mean_difference": -0.0525, "mean_absolute_difference_as_percent_of_the_mean_size": 2.9, "mean_absolute_difference_in_changes_between_atoms_as_percent_of_their_mean_size": 2.5}, "PBEsol against HSE06": {"on_each_atom's_sign": {"agree": 4, "disagree": 0}, "on_each_pair's_order": {"agree": 6, "disagree": 0}, "mean_difference": -0.207, "mean_absolute_difference_as_percent_of_the_mean_size": 11.4, "mean_absolute_difference_in_changes_between_atoms_as_percent_of_their_mean_size": 11.1}}, "median minutes for one hole on 32 CPUs, with each functional starting from the last one's orbitals": {"PBEsol": 9.6, "r²SCAN": 8.6, "HSE06": 103.1}, "run_times": ["single points of the ground state in VASP, in PBEsol, then r²SCAN, then HSE06, 2 runs (260 to 261 atoms): 8,054 to 9,295 s each on 32 vCPUs (AMD EPYC).", "single points with a core hole in VASP, in PBEsol, then r²SCAN, then HSE06, 20 runs (260 to 261 atoms): 4,225 to 14,204 s each on 32 vCPUs (AMD EPYC, Intel Xeon)."]}